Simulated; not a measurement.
{"formula": "Sr2MgRhO5", "space_group": "Cmc2_1", "property": "refractive index and optical absorption", "method": {"name": "r²SCAN by independent particles, moved to HSE06's gap, without excitons, local fields, phonons or spin–orbit coupling", "program": "dft", "known_error": "We have no test on magnets, and in our tests on 54 other crystals with direct gaps over 1.2 eV, it missed the refractive index measured below the gap by 3% on average."}, "notes": ["The onsets share the error of HSE06's gap. In our one test on a magnet of a 4d or 5d metal HSE06's gap was about 2 eV wider than the measured one, and in 44 magnetic insulators of 3d metals it missed by 0.7 eV on average.", "Coordinates of k are in the reciprocal axes of the conventional cell.", "The remaining notes are on the crystal's structure and ground state.", "r²SCAN can choose the wrong magnetic order, or give one to a crystal that really has none."], "caution": "Some of these results are doubtful; see the notes after them.", "values": {"refractive_index_at_long_wavelengths": 2.51, "electronic_permittivity": 6.46, "refractive_index_at_589_nm": 1.61, "refractive_index_at_589_nm_by_polarisation": {"along a": 0.25, "along b": 2.46, "along c": 2.11}, "birefringence_at_long_wavelengths": 0.895, "birefringence_at_589_nm": 2.204, "abbe_number": null, "onset_of_direct_absorption_at_1_per_μm_eV": 1.63, "onset_above_band_gap_eV": 0.05, "onset_of_direct_absorption_at_10_per_μm_eV": 1.64, "direct_absorption_at_589_nm_per_μm": 16, "efficiency_of_an_ideal_solar_cell_0.5_μm_thick_by_direct_absorption_percent": 28.6}, "structure": {"cell": {"a": 3.297, "b": 14.074, "c": 9.905}, "sites": [["Sr", "4a", 0, 0.1187, 0], ["Sr", "4a", 0, 0.126, 0.4269], ["Mg", "4a", 0, 0.4834, 0.2345], ["Rh", "4a", 0, 0.221, 0.706], ["O", "4a", 0, 0.0786, 0.6865], ["O", "4a", 0, 0.281, 0.0818], ["O", "4a", 0, 0.2886, 0.3297], ["O", "4a", 0, 0.368, 0.7085], ["O", "4a", 0, 0.4977, 0.4321]], "relaxed_in": "r²SCAN", "starting_structure": "a calculated one from the Alexandria database"}, "ground_state": {"method": "r²SCAN", "program": "dft", "energy_above_hull_meV_per_atom": 105, "magnetic_order": "ferromagnetic", "kind_of_order_is_decided_in_this_method": false}, "notes_on_the_results": {"notes": ["Every transition is moved up by 1.37 eV, which makes the least direct gap 1.63 eV, as in HSE06. The band gap in HSE06 is 1.58 eV, and without phonons nothing is absorbed between the two.", "The transition across r²SCAN's least direct gap, at a point near k = (0.25, 0.95, 0.5), is weak: its Kane energy 2|p|²/m is 0.08 eV, as a mean over polarisations (0.21 along a, 0.00 along b and 0.04 along c). No transition at that point up to 3.0 eV higher has a mean Kane energy of 1 eV. But absorption is strong just above that gap, so the transition across the least direct gap doesn't describe the edge.", "The polarisations' onsets lie close together: their spread, from where one reaches 1 per μm to where all do, is 0.02 eV.", "Up to 9 eV, the mean ε₂, smoothed by 0.1 eV, has peaks of 12 at 1.8 eV, 4.1 at 2.7 eV, 4.5 at 5.9 eV and 3.6 at 7.4 eV.", "Light of 589 nm lies above the direct gap, so the index there is the real part of a complex one, which we haven't tested and which can change fast with the wavelength. The mean index rises by 0.7390 from 656 to 486 nm, for an Abbe number of 0.8, which doesn't count, since the crystal absorbs at or near those wavelengths.", "The mean indices, the absorption, its onsets and the efficiency are from n and k averaged over the three principal polarisations, whose permittivities are the eigenvalues of the complex tensor. The electronic permittivity is the mean of those eigenvalues in the static limit, and so needn't be the mean index squared. At 589 nm the three polarisations have indices of 0.25, 2.13 and 2.46, and coefficients 4πk/λ of 45, 2.0 and 0.54 per μm. The calculated state has less symmetry than the space group, so the principal polarisations aren't those that the space group singles out, and this spectrum is that of one domain. Where the polarisations differ much, a real film or powder can be far from their mean, depending on its grains' size and orientation. For the first polarisation, ε₁ is negative, and a flat face would reflect 83% of the light, so the coefficient says how fast light dies away inside the crystal, and not how much of a beam is absorbed. Strong transitions at lower photon energies push at least one polarisation's ε₁ near or below zero there. Local fields and those transitions' lifetimes would move and weaken that resonance, so the values at this wavelength are only rough.", "Sunlight (AM1.5G) offers 26.2 mA/cm² above the band gap of 1.58 eV, of which a film 500 nm thick on a mirror, with no reflection at its front, absorbs 24.2. With only the radiative loss of a perfect absorber with that gap, a film's efficiency would be 28.6%. That is as uncertain as the absorption near the edge.", "The shift exceeds the gap that it corrects, so the strength of the absorption near the edge is uncertain. Where that absorption is strong, the index is uncertain too, even at long wavelengths. In a magnet one shift for all transitions is crude, and those within an ion's own shell, which colour many such crystals, are missing. Its magnetic order, with its orbitals, has less symmetry than the given structure, and so adds to any difference between polarisations. Domains, or warmth, would average that part out.", "The order of its orbitals, or a slight distortion, splits polarisations that the given structure makes alike, so the spread of the onsets is unsure, and the birefringence may owe something to that order.", "HSE06 can hold up moments and open a false gap in a compound of a 4d or 5d metal that is really a metal, as many ruthenates and molybdates are.", "The remaining notes are on the crystal's structure and ground state.", "The magnetic order is undecided, since the lowest states are too close to rank with confidence.", "The gap depends on the order: in r²SCAN and on the same k-points, another state, with opposed spins and no net moment, has a gap that is 0.10 eV wider.", "A distortion to a lower symmetry strains the crystal by up to 0.4% and shifts atoms by up to 0.03 Å, which is averaged out in the structure that is given.", "Without a U, the gap in r²SCAN of a compound with moments on an open d shell can be several times too narrow.", "The ground state leaves out spin–orbit coupling, which is strong on Rh, and can change or remove the moments, and with them the order and any gap."]}, "run_times": {"this_property": ["HSE06 single point with band energies (18 atoms, 36 k-points, bands at 10 k-points, spin-polarised): 90 s on 16 vCPUs (AMD EPYC).", "r²SCAN single point with independent-particle optics (18 atoms, 176 k-points, 160 bands, k·p interpolation between the k-points, spin-polarised): 2.5 min on 16 vCPUs (AMD EPYC).", "r²SCAN single point with independent-particle optics (18 atoms, 176 k-points, 1 k-point for the optics, 51 empty bands, spin-polarised): 1.8 min on 16 vCPUs (AMD EPYC).", "Together these used 94 vCPU-minutes."]}}